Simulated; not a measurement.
{"formula": "PuSeS", "space_group": "P2_1/c", "property": "band gap", "method": {"name": "HSE06, without phonons or spin–orbit coupling", "program": "dft", "known_error": "In our tests HSE06 left no gap in two magnets that are measured to have one of about 1 eV or more."}, "notes": ["The calculation keeps the crystal's symmetry, so it could miss a gap that needs orbitals or charges to order, or atoms to pair.", "The remaining notes are on the crystal's structure and ground state.", "A partly filled 5f shell has several states in r²SCAN, and a calculation can end in one that is up to 0.1 eV per atom above the lowest, with another gap and another ranking of the magnetic orders.", "r²SCAN puts the filled 5f levels of plutonium too high and the empty ones too low, which can close a gap, and then makes its magnetic order unreliable.", "r²SCAN can give a metal moments that are too large, or that the real one lacks, and can choose the wrong order."], "caution": "The crystal's structure or ground state is in some doubt; see the notes after the results.", "structure": {"cell": {"a": 8.234, "b": 4.051, "c": 8.093, "beta": 90.12}, "sites": [["Pu", "4e", 0.2106, 0.2319, 0.3731], ["Se", "4e", 0.4987, 0.7011, 0.3793], ["S", "4e", 0.1367, 0.743, 0.1249]], "relaxed_in": "r²SCAN", "starting_structure": "a calculated one from the Open Quantum Materials Database"}, "values": {"band_gap_eV": 0.0}, "ground_state": {"method": "r²SCAN", "program": "dft", "energy_above_hull_meV_per_atom": 4, "band_gap_eV": 0.0, "band_gap_with_spin_orbit_eV": 0.0, "magnetic_order": "ferromagnetic"}, "notes_on_the_results": {"notes": ["It isn't counted as a half-metal in HSE06: the minority spin has a gap of 0.08 eV, but the Fermi level lies at or beyond its lower edge.", "The remaining notes are on the crystal's structure and ground state.", "The ground state's moments on plutonium are the spins alone, without the orbital moments that spin–orbit coupling brings. The real moments on plutonium, and their order, may be quite different, or they may vanish."]}, "run_times": {"this_property": ["HSE06 single point with band energies (12 atoms, 72 k-points, bands at 10 k-points, spin-polarised): 12 min on 16 vCPUs (AMD EPYC).", "HSE06 single point with band energies (12 atoms, 72 k-points, bands at 10 k-points, spin-polarised): 12 min on 32 vCPUs (Intel Xeon).", "PBEsol+U single point, 3 runs (12 atoms, 8 k-points, spin-polarised): 17 to 37 s each on 4 vCPUs (Intel Xeon), summing to 74 s.", "PBEsol+U search for the lowest filling of the orbitals (12 atoms, 8 k-points, spin-polarised, light settings): 2.0 min on 4 vCPUs (Intel Xeon).", "Together these used 9.5 vCPU-hours."]}}